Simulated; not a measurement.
{"material": "amorphous SiO₂/largely crystalline HfO₂ with an oxide layer of Pr, at 10.9×10¹⁴ cations/cm²", "family": "thinner and thicker dipole layers between amorphous silica and largely crystalline hafnia", "design": {"dopant": "Pr", "codopant": null, "share": 50, "cations": 12}, "added_cations_1e14_per_cm2": {"Pr": 10.88}, "method": "Learned potentials made this structure. NEP89 quenched the two films, and PET-MAD relaxed them, and then, with every mass set to 25 u, melted the middle of the stack at 5000 K, held it at 3200 K for 4.5 ps, cooled it to 1400 K in 9 ps and then to 100 K, and relaxed it. r²SCAN in our DFT code at 500 eV (PAW, Γ point, dipole correction) then relaxed it for up to 12 steps, towards 0.12 eV/Å. Atoms tagged 0 stayed where the potentials put them, and those tagged 2 moved as one body. The undoped stacks' and crystalline oxides' values were calculated beforehand in our DFT code, with the same PAW files. A threshold shift is the vacuum step of a blank, which is the same stack with a layer of HfO₂, less this stack's. The learned potential is poor for open 4f shells, so it melted La in place of Pr, and only the DFT relaxation tells the two apart. There Pr is trivalent, with its 4f electrons held in the core, so their levels are left out of the gap. The blank's layer has as many cations as this one. What HSE06 adds to the blank is taken from a blank with eight. No cell was tested for whether bonds still join the silica to the hafnia.", "check_against_measurements": "At this dose the method failed its check. With La, Al and Y, mean shifts from the blank were 0.37 V off, where predicting no shift gives 0.29, though the three came out in the measured order. From the stack with no layer, which wasn't the check's zero, they were 0.20 V off. The measured values were interpolated or scaled from other doses, and the other elements and quantities are unchecked at this one. No measured shift was compared for Pr.", "limits": "There is no silicon channel, gate metal or fixed charge, and the layer was put at the interface by hand. The potentials have no explicit long-range electrostatics. PET-MAD's energies favour large dipoles more than r²SCAN's do, so it probably exaggerates differences between layers. The slab's free faces can set its gap. The melt's height is fixed by an assumed volume for each oxide, which the added thickness mostly repeats.", "note": "This is one small glass. Its step scatters from glass to glass by 0.6 to 1.2 V, depending on the layer, so only the mean of many is a prediction. A state's shares are as our DFT code divides it among the atoms, and another division would give other shares.", "caution": "Some of these results are doubtful; see the notes after them.", "zero_of_the_shifts": "The blank only adds HfO₂ to HfO₂, which should shift nothing, yet its vacuum step lies 0.41 ± 0.05 V from that of the stack with no layer, for an unknown cause. So the zero of these shifts is unsure by about that much, and those from the blank were mostly more negative than the measured ones.", "threshold_shift_of_all_cells_V": {"mean": -0.858, "standard_error": 0.08, "cells": 127, "mean_from_the_stack_with_no_layer": -0.445}, "r2SCAN": {"vacuum_step_hafnia_less_silica_eV": -0.383, "slab_gap_eV": 3.757, "highest_filled_state_shares": {"O": 0.94, "Si": 0.0, "Hf": 0.04, "Pr": 0.01}, "lowest_empty_state_shares": {"O": 0.58, "Si": 0.04, "Hf": 0.02, "Pr": 0.35}, "threshold_shift_V": -1.564, "largest_force_left_eV_per_angstrom": 0.093, "dopants": {"Pr": {"effective_coordination_number": 5.26, "oxygen_bond_angstrom": 2.398, "share_of_its_oxygens_on_Si": 0.5, "share_of_its_oxygens_on_Hf": 0.42}}, "Si_O_Si_bridges": 40, "oxygens_on_one_Si": 16, "O_O_bonds": 0}, "structure_from_the_learned_potentials": {"cell_angstrom": [10.5, 10.5, 31.0], "elements": "O O O O O Si O Si O O O O Si O Si O Si O Si O O O O Si O Si Si Si O Si O O O Si O Si Si O Si Si O O Si O O Si O Si O O O O O O O Si Si O O O O Si O O O O O O Si O O Si O O O O Hf O Hf Hf Hf Hf O O O O O O O Hf O O O O O O Hf O Hf Hf O O O O O O Hf O O O O Hf O Hf O O O Hf O Hf O O O O Hf O O O O O Hf Hf Hf O O Hf Hf O O Hf O Hf Hf Hf Pr O O Pr Pr Pr O O Pr Pr Pr Pr Pr O O O O O O Pr O O O O Pr O Pr O O O", "tags": "111010001010100110011111111010010001111111010010001100111010000001000010112111222221212221211121221211112122112121212222221122122212111112112112111111111111111111111111111111", "positions_angstrom": [[4.225, 1.805, 10.32], [2.78, 7.78, 10.024], [5.151, 7.025, 11.274], [7.817, 4.798, 8.046], [0.321, 4.428, 12.231], [1.522, 1.25, 6.295], [5.402, 3.393, 7.789], [4.64, 0.647, 6.426], [5.895, 9.932, 12.977], [2.52, 8.545, 5.475], [4.189, 4.428, 9.858], [1.077, 5.396, 6.776], [4.433, 0.45, 9.483], [9.558, 6.74, 8.007], [8.636, 4.002, 6.89], [9.328, 1.114, 9.322], [3.554, 7.52, 11.463], [3.071, 0.876, 6.181], [10.462, 2.067, 8.649], [3.588, 8.916, 12.323], [9.631, 3.5, 15.043], [7.46, 6.578, 9.82], [4.631, 8.82, 14.919], [0.723, 3.471, 15.258], [8.898, 2.863, 11.308], [10.051, 10.02, 13.113], [4.348, 9.675, 13.581], [1.106, 8.886, 6.192], [5.935, 3.456, 11.671], [4.436, 5.568, 5.794], [0.708, 10.421, 5.732], [0.583, 2.909, 9.93], [4.964, 9.688, 5.793], [10.241, 6.297, 6.588], [1.336, 2.779, 5.69], [6.522, 9.924, 11.482], [4.509, 3.287, 11.002], [7.34, 8.534, 11.424], [10.166, 3.874, 10.914], [8.919, 1.272, 10.892], [2.723, 6.465, 12.325], [9.605, 5.149, 10.074], [2.011, 4.146, 6.322], [10.069, 0.538, 11.757], [1.316, 8.785, 7.819], [4.153, 4.334, 8.274], [3.468, 1.084, 16.539], [5.995, 3.208, 6.265], [0.04, 7.7, 5.81], [4.352, 5.691, 7.415], [1.421, 10.21, 17.257], [8.582, 9.972, 13.765], [7.597, 3.036, 6.159], [9.241, 5.176, 5.92], [2.963, 10.256, 9.359], [1.979, 1.223, 17.154], [6.794, 6.985, 11.252], [9.753, 3.099, 7.631], [7.486, 6.191, 12.499], [5.626, 4.54, 5.4], [3.855, 8.33, 7.714], [4.02, 8.399, 6.084], [4.667, 7.1, 5.348], [5.421, 1.825, 5.661], [1.115, 1.322, 7.84], [5.412, 9.961, 10.308], [2.792, 3.655, 7.675], [5.012, 0.698, 8.011], [2.661, 8.774, 8.736], [3.067, 4.83, 5.28], [7.471, 0.697, 11.23], [8.626, 5.834, 8.976], [0.632, 8.24, 19.888], [7.604, 0.004, 20.057], [2.233, 1.956, 25.719], [7.2, 2.247, 15.306], [4.076, 9.217, 21.609], [4.336, 2.561, 20.582], [7.482, 8.353, 25.292], [2.231, 5.767, 24.196], [0.482, 8.354, 25.294], [0.482, 3.103, 25.294], [7.483, 6.88, 23.904], [9.206, 5.507, 22.094], [0.482, 9.605, 23.709], [2.132, 6.901, 18.031], [0.483, 1.632, 23.904], [5.733, 7.208, 25.718], [0.483, 4.355, 23.711], [9.328, 7.04, 19.808], [9.23, 9.647, 25.665], [2.259, 2.095, 18.53], [8.813, 1.606, 18.175], [9.872, 5.847, 17.914], [9.231, 1.956, 25.718], [7.224, 2.669, 20.288], [3.983, 8.353, 25.295], [7.481, 1.631, 23.904], [5.782, 1.208, 20.13], [5.731, 5.767, 24.196], [3.978, 7.979, 19.845], [0.55, 5.711, 20.184], [5.217, 4.154, 14.634], [5.912, 8.095, 17.63], [2.232, 7.207, 25.72], [9.224, 0.212, 22.035], [5.731, 0.518, 24.193], [9.232, 7.206, 25.719], [2.289, 0.259, 22.099], [2.262, 5.59, 22.074], [3.98, 4.353, 23.713], [9.228, 1.568, 20.249], [7.482, 9.604, 23.708], [2.219, 6.982, 20.262], [3.98, 9.603, 23.711], [9.233, 2.929, 21.862], [2.23, 9.648, 25.668], [2.231, 0.518, 24.194], [0.482, 6.881, 23.905], [9.232, 0.518, 24.193], [5.732, 1.957, 25.719], [5.731, 4.399, 25.67], [5.742, 0.285, 21.948], [9.281, 8.183, 21.59], [7.482, 3.103, 25.294], [3.982, 1.631, 23.905], [10.318, 3.3, 19.663], [3.982, 6.88, 23.908], [7.48, 4.354, 23.711], [2.229, 4.398, 25.671], [7.649, 4.252, 21.583], [9.232, 5.768, 24.195], [7.487, 9.162, 21.646], [7.357, 7.931, 19.898], [0.537, 0.562, 20.217], [2.42, 1.439, 20.449], [3.782, 4.266, 21.567], [9.231, 4.396, 25.667], [2.263, 8.278, 21.831], [7.342, 9.371, 18.273], [5.732, 9.649, 25.667], [0.312, 4.243, 21.562], [0.467, 9.467, 21.561], [3.982, 3.103, 25.295], [10.025, 6.58, 12.914], [7.797, 9.753, 16.359], [5.81, 0.439, 18.215], [3.919, 9.335, 17.631], [0.274, 7.738, 16.842], [8.394, 3.96, 17.966], [0.484, 0.357, 14.13], [3.671, 0.607, 13.698], [5.308, 2.588, 16.443], [2.025, 1.419, 12.498], [1.503, 4.573, 18.222], [5.678, 6.282, 19.291], [3.2, 4.839, 13.829], [0.174, 8.654, 12.566], [3.319, 3.368, 12.077], [1.74, 2.98, 14.119], [1.401, 4.874, 15.768], [3.466, 5.22, 19.81], [5.738, 8.193, 21.934], [9.14, 1.055, 15.818], [0.902, 2.312, 16.467], [3.897, 0.053, 19.982], [2.018, 3.075, 21.531], [9.138, 8.391, 18.239], [7.178, 3.767, 13.523], [5.708, 5.04, 21.78], [7.184, 8.379, 14.748], [9.288, 7.193, 14.917], [6.127, 4.308, 17.795], [7.923, 5.357, 19.861]]}, "structure_after_r2SCAN": {"cell_angstrom": [10.5, 10.5, 31.0], "elements": "O O O O O Si O Si O O O O Si O Si O Si O Si O O O O Si O Si Si Si O Si O O O Si O Si Si O Si Si O O Si O O Si O Si O O O O O O O Si Si O O O O Si O O O O O O Si O O Si O O O O Hf O Hf Hf Hf Hf O O O O O O O Hf O O O O O O Hf O Hf Hf O O O O O O Hf O O O O Hf O Hf O O O Hf O Hf O O O O Hf O O O O O Hf Hf Hf O O Hf Hf O O Hf O Hf Hf Hf Pr O O Pr Pr Pr O O Pr Pr Pr Pr Pr O O O O O O Pr O O O O Pr O Pr O O O", "tags": "111010001010100110011111111010010001111111010010001100111010000001000010112111222221212221211121221211112122112121212222221122122212111112112112111111111111111111111111111111", "positions_angstrom": [[4.096, 1.847, 10.227], [2.757, 7.8, 10.027], [5.152, 7.21, 11.202], [7.817, 4.798, 8.046], [0.41, 4.604, 12.162], [1.522, 1.25, 6.295], [5.402, 3.393, 7.789], [4.64, 0.647, 6.426], [5.955, 9.776, 12.936], [2.52, 8.545, 5.475], [4.166, 4.474, 9.848], [1.077, 5.396, 6.776], [4.411, 0.478, 9.473], [9.558, 6.74, 8.007], [8.636, 4.002, 6.89], [9.306, 1.158, 9.33], [3.55, 7.633, 11.466], [3.071, 0.876, 6.181], [10.462, 2.067, 8.649], [3.528, 9.082, 12.264], [9.432, 3.54, 14.819], [7.435, 6.563, 9.786], [4.512, 8.949, 14.876], [0.528, 3.44, 15.005], [8.989, 2.903, 11.369], [10.087, 9.937, 13.003], [4.379, 9.777, 13.511], [1.106, 8.886, 6.192], [5.918, 3.386, 11.522], [4.436, 5.568, 5.794], [0.708, 10.421, 5.732], [0.608, 2.926, 9.917], [4.964, 9.688, 5.793], [10.241, 6.297, 6.588], [1.336, 2.779, 5.69], [6.585, 9.965, 11.45], [4.451, 3.285, 10.952], [7.416, 8.61, 11.211], [10.237, 3.919, 10.917], [8.955, 1.32, 10.916], [2.818, 6.57, 12.38], [9.589, 5.147, 10.069], [2.011, 4.146, 6.322], [10.128, 0.542, 11.704], [1.316, 8.785, 7.819], [4.153, 4.334, 8.274], [3.278, 1.095, 16.275], [5.995, 3.208, 6.265], [0.04, 7.7, 5.81], [4.352, 5.691, 7.415], [1.263, 10.228, 17.053], [8.605, 9.879, 13.617], [7.597, 3.036, 6.159], [9.241, 5.176, 5.92], [2.959, 10.256, 9.34], [1.806, 1.245, 16.906], [6.778, 7.094, 11.172], [9.753, 3.099, 7.631], [7.406, 6.322, 12.471], [5.626, 4.54, 5.4], [3.855, 8.33, 7.714], [4.02, 8.399, 6.084], [4.667, 7.1, 5.348], [5.421, 1.825, 5.661], [1.115, 1.322, 7.84], [5.424, 10.074, 10.334], [2.792, 3.655, 7.675], [5.012, 0.698, 8.011], [2.661, 8.774, 8.736], [3.067, 4.83, 5.28], [7.504, 0.775, 11.29], [8.626, 5.834, 8.976], [0.507, 8.253, 19.555], [7.436, 0.02, 19.751], [2.079, 2.0, 25.383], [7.083, 2.142, 15.006], [3.939, 9.251, 21.29], [4.188, 2.578, 20.277], [7.329, 8.397, 24.956], [2.078, 5.811, 23.861], [0.329, 8.398, 24.959], [0.329, 3.147, 24.958], [7.329, 6.924, 23.568], [9.038, 5.56, 21.721], [0.328, 9.649, 23.374], [2.065, 6.994, 17.704], [0.33, 1.676, 23.569], [5.58, 7.252, 25.382], [0.329, 4.399, 23.376], [9.161, 6.988, 19.589], [9.077, 9.691, 25.33], [2.078, 2.189, 18.231], [8.679, 1.652, 17.866], [9.751, 5.86, 17.656], [9.078, 2.0, 25.382], [7.065, 2.679, 19.977], [3.83, 8.397, 24.96], [7.328, 1.674, 23.568], [5.622, 1.224, 19.795], [5.578, 5.811, 23.86], [3.897, 7.993, 19.54], [0.434, 5.746, 19.898], [5.067, 4.154, 14.475], [5.845, 8.016, 17.232], [2.078, 7.25, 25.385], [9.071, 0.25, 21.7], [5.578, 0.562, 23.858], [9.079, 7.25, 25.384], [2.138, 0.303, 21.768], [2.145, 5.64, 21.745], [3.827, 4.397, 23.377], [9.074, 1.59, 19.936], [7.328, 9.648, 23.372], [2.11, 7.03, 19.932], [3.827, 9.647, 23.375], [9.08, 2.963, 21.551], [2.076, 9.692, 25.333], [2.078, 0.562, 23.859], [0.329, 6.925, 23.569], [9.079, 0.562, 23.857], [5.578, 2.001, 25.383], [5.578, 4.443, 25.335], [5.581, 0.327, 21.611], [9.143, 8.224, 21.28], [7.328, 3.146, 24.959], [3.829, 1.675, 23.57], [10.14, 3.355, 19.353], [3.828, 6.924, 23.572], [7.326, 4.398, 23.375], [2.076, 4.442, 25.335], [7.48, 4.268, 21.249], [9.079, 5.811, 23.86], [7.321, 9.176, 21.342], [7.127, 7.898, 19.661], [0.39, 0.598, 19.891], [2.282, 1.476, 20.135], [3.631, 4.3, 21.229], [9.078, 4.44, 25.332], [2.123, 8.322, 21.5], [7.166, 9.32, 18.039], [5.579, 9.692, 25.332], [0.16, 4.264, 21.248], [0.326, 9.497, 21.22], [3.829, 3.146, 24.96], [9.859, 6.618, 12.805], [7.818, 9.743, 16.211], [5.654, 0.408, 17.88], [3.774, 9.318, 17.327], [0.142, 7.906, 16.728], [8.275, 3.981, 17.672], [0.544, 0.212, 14.042], [3.915, 0.794, 13.552], [5.201, 2.485, 16.169], [2.077, 1.291, 12.402], [1.307, 4.624, 17.953], [5.523, 6.226, 18.897], [2.998, 4.789, 13.724], [0.198, 8.603, 12.366], [3.25, 3.338, 12.002], [1.5, 2.896, 13.862], [1.272, 4.805, 15.514], [3.306, 5.225, 19.452], [5.575, 8.249, 21.715], [9.042, 1.04, 15.569], [0.675, 2.277, 16.209], [3.734, 0.084, 19.634], [1.864, 3.119, 21.2], [8.957, 8.386, 18.106], [7.052, 3.789, 13.41], [5.553, 5.063, 21.409], [7.112, 8.322, 14.704], [9.201, 7.22, 14.841], [5.989, 4.267, 17.466], [7.742, 5.354, 19.524]]}, "notes_on_the_results": {"known_limit": "Where our DFT code holds a lanthanide's 4f shell in the core, it uses pslibrary's PAW files with an added f projector. That projector was set by agreement with VASP, so a repeat in VASP isn't wholly independent. "}, "run_times": ["melt and quench of 2 cells with the learned potential PET-MAD, 64 runs (174 atoms): 2,315 to 6,805 s each on 4 vCPUs (AMD EPYC, Intel Xeon).", "r²SCAN relaxation in our DFT code, 128 runs (174 atoms): 188 to 1,014 s each on 16 vCPUs (AMD EPYC, Intel Xeon).", "HSE06 single point in our DFT code, 4 runs (174 atoms): 614 to 946 s each on 16 vCPUs (AMD EPYC, Intel Xeon)."]}